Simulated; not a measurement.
{"formula": "MgCoIr", "space_group": "Imma", "property": "Bader charges", "method": {"name": "r²SCAN, with Bader's analysis of the density", "program": "our DFT code", "known_error": "In our tests on over 100 crystals, our DFT code's and VASP's mean charges of an element differed by 0.01 e in the median, and by about 0.3 e at most, in perchlorates, where our DFT code's match a calculation with all the electrons."}, "notes": ["A Bader charge is not an oxidation state: in a salt it's usually smaller, and in an alloy it also counts how the atoms share the space.", "Our own script averages the atoms' charges, and gives any maximum of the density on a bond between two like atoms of a non-metal or metalloid to those atoms.", "Electrons between the atoms, as in an electride, count as an atom's unless the density has a maximum there.", "The values leave out spin–orbit coupling.", "The remaining notes are on the crystal's structure and ground state.", "r²SCAN puts the magnetic metals Cr, Fe and Co too low in energy beside many of their compounds, so one that has been made can seem unstable, most of all where that element is among its competing phases.", "r²SCAN can give a metal moments that are too large, or that the real one lacks, and can choose the wrong order."], "values": {"mean_charges_e": {"Mg": 1.63, "Co": -0.08, "Ir": -1.55}, "mean_basin_volumes_Å3": {"Mg": 5.7, "Co": 14.0, "Ir": 24.8}}, "structure": {"cell": {"a": 4.929, "b": 5.309, "c": 6.791}, "sites": [["Mg", "4e", 0, 0.25, 0.6274], ["Co", "4c", 0.25, 0.25, 0.25], ["Ir", "4a", 0, 0, 0]], "relaxed_in": "r²SCAN", "starting_structure": "a calculated one from the Alexandria database"}, "ground_state": {"method": "r²SCAN", "program": "our DFT code", "energy_above_hull_meV_per_atom": 78, "magnetic_order": "antiferromagnetic"}, "run_times": {"this_property": ["Our DFT code, r²SCAN single point with Bader charges (6 atoms, 10×10×10 k-mesh, spin-polarised): 49 s on 16 vCPUs (AMD EPYC)."]}}